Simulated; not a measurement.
{"formula": "MgNi6Al8", "space_group": "R-3", "property": "electric field gradients and quadrupole couplings", "method": {"name": "r²SCAN", "program": "our DFT code", "known_error": "In our tests on 74 crystals, 83 quadrupole couplings of various elements lay typically 10% from the measured ones, and within 25% four times in five, though small ones can be far off."}, "notes": ["The gradients are for atoms at rest. Vzz is the tensor's principal value of largest size. A coupling is the size of eQVzz/h, for the isotope's tabulated quadrupole moment Q (Stone, IAEA, INDC(NDS)-0833, 2021). A site's number counts its element's sites in the structure's order.", "The gradient at Ni is less sure than the known error says. In our repeats of gradients over 0.3 × 10²¹ V/m² that passed our other checks, our DFT code's and VASP's sizes differed by over a quarter at 17 of 48 sites of Ni and 12 of 44 of Ir, against 4% of all others."], "caution": "Some of these results are doubtful; see the notes after them.", "structure": {"cell": {"a": 7.009, "c": 14.601}, "sites": [["Mg", "3a", 0, 0, 0], ["Ni", "18f", 0.0002, 0.3408, 0.9506], ["Al", "6c", 0, 0, 0.3338], ["Al", "18f", -0.0003, 0.3325, 0.7841]], "relaxed_in": "r²SCAN", "starting_structure": "a calculated one from the Alexandria database"}, "values": {"sites": {"Mg": {"Vzz_1e21_V_per_m2": 3.04, "asymmetry": 0.0, "isotope": "25Mg", "quadrupole_coupling_size_MHz": 14.6, "highest_NQR_line_MHz": 4.38}, "Ni": {"Vzz_1e21_V_per_m2": 1.21, "asymmetry": 0.94, "isotope": "61Ni", "quadrupole_coupling_size_MHz": 4.72, "highest_NQR_line_MHz": 2.69}, "Al1": {"Vzz_1e21_V_per_m2": 4.4, "asymmetry": 0.0, "Vzz_axis": "along c", "isotope": "27Al", "quadrupole_coupling_size_MHz": 15.6, "highest_NQR_line_MHz": 4.67}, "Al2": {"Vzz_1e21_V_per_m2": -2.8, "asymmetry": 0.21, "Vzz_axis": "along c (towards a neighbouring Ni)", "isotope": "27Al", "quadrupole_coupling_size_MHz": 9.92, "highest_NQR_line_MHz": 2.95}}}, "ground_state": {"method": "r²SCAN", "program": "our DFT code", "energy_above_hull_meV_per_atom": 53, "magnetic_order": "none"}, "notes_on_the_results": {"notes": ["By Löwdin's projections, Al1's p orbital along the axis of Vzz holds 0.59 electrons, and the two across it 0.86 each on average; Al2's p orbital along the axis of Vzz holds 0.92 electrons, and the two across it 0.75 each on average. These counts move charge from anions to cations, so they compare only between sites with like neighbours, and to about 0.03 electron. In our tests such counts followed large changes of a gradient, but not always those of about 10%.", "At Mg and Ni, a coarser mesh of k-points may change the gradient by up to a quarter, or by 0.04 × 10²¹ V/m² where it is small.", "Where the asymmetry is near 1, Vzz's sign and axis say little."]}, "run_times": {"this_property": ["Our DFT code, r²SCAN single point with electric field gradients, 2 runs (15 atoms): 12 s (484 k-points) and 21 s (10×10×10 k-mesh) on 16 vCPUs (AMD EPYC).", "Our DFT code, r²SCAN single point (15 atoms, 484 k-points): 17 s on 16 vCPUs (AMD EPYC).", "Together these used 13 vCPU-minutes."]}}